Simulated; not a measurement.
{"formula": "Nb6VAl", "space_group": "Cmmm", "property": "magnetic ground state among collinear orders", "method": {"name": "r²SCAN", "program": "dft", "known_error": "On metals of V to Ni other than oxides and halides in our tests, it told rightly whether a magnet has a net moment or is an antiferromagnet in 82 of 96, made strong magnets' net moments 14% too large on average, and gave moments to 13 of 22 that have no magnetic order. Its competing phases and elements may have used any of our builds. Put on one zero, their energies agreed within 0.13 meV per atom in nine of ten, but about one magnetic run in fifty ended in another state."}, "notes": ["The moments are spins alone, and a site's is that within a sphere whose radius is about 0.4 of its atom's shortest bond.", "Moments that are too large can reverse the polarisation's sign, as they do in iron.", "In our tests r²SCAN made most magnetic metals' net moments too large, a few by over half. A weak moment can be several times too large, and even a large one may not be real."], "caution": "Some of these results are doubtful; see the notes after them.", "structure": {"cell": {"a": 6.617, "b": 9.131, "c": 4.566}, "sites": [["Nb", "4e", 0.25, 0.25, 0], ["Nb", "4h", 0.2309, 0, 0.5], ["Nb", "4j", 0, 0.2584, 0.5], ["V", "2a", 0, 0, 0], ["Al", "2b", 0.5, 0, 0]], "relaxed_in": "r²SCAN", "starting_structure": "a calculated one from the Alexandria database"}, "values": {"magnetic_order": "ferromagnetic", "kind_of_order_is_decided_in_this_method": true, "net_moment_μB_per_formula_unit": 1.32, "magnetisation_T": 0.11, "site_moments_μB": {"V": 1.07}, "spin_polarisation_at_fermi_level_percent": -18, "list_of_orders": [{"order": "parallel spins", "energy_meV_per_magnetic_atom": 0}, {"order": "spins opposed in none of the V–V pairs at 4.57 Å and all at 5.63 Å", "energy_meV_per_magnetic_atom": 8.3}, {"order": "spins opposed in all of the V–V pairs at 4.57 Å and half at 5.63 Å", "energy_meV_per_magnetic_atom": 17.3}, {"order": "spins opposed in none of the V–V pairs at 4.57 Å and 1/4 at 5.63 Å", "energy_meV_per_magnetic_atom": 20}]}, "ground_state": {"method": "r²SCAN", "program": "dft", "energy_above_hull_meV_per_atom": 68}, "notes_on_the_results": {"notes": ["By their coarse meshes of k-points, the list's energies can be several meV off.", "The polarisation is averaged over about 0.1 eV, and is negative since it favours the minority spin.", "This is the lowest state found from eight collinear starts. The list's distances and energies, per V, are from rougher runs with fewer k-points, on the structure relaxed from parallel spins. With the two compared states relaxed and with the full k-points, the best other state lies 10.2 meV per V higher. The list leaves out further states, from +21 up."]}}